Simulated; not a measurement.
{"formula": "Rb2TlTeSe", "space_group": "P2_1/m", "property": "optical response and colour of a metal", "method": {"name": "r²SCAN+rVV10", "program": "dft", "known_error": "In our tests on 21 metals, its reflectance near 633 nm missed the measured one by 4 percentage points in the median, but by 19 to 28 in copper, TiN and AuAl₂, and in an earlier test by 38 in VN."}, "notes": ["The spectrum is that of independent particles, without local fields or spin–orbit coupling. The free electrons' damping isn't calculated, but taken as 0.1 eV. The transitions between bands are smeared by 0.1 eV, and their lifetimes, which would smooth peaks and dips, are left out.", "A reflectance is a flat surface's at normal incidence, and the colour is that of its mirror reflection in daylight. They and ε are means over polarisations. The film is free-standing and has that mean ε, and the sunlight is AM1.5G. The sphere is far smaller than the wavelength, and a value for a range is a mean over photon energy. The dip is the lowest clear local minimum from 390 to 750 nm, and its place is only rough.", "The lowest plasmon is taken as the first energy at which ε₁ rises through zero with an ε₂ under 2, or under 5 if that zero is sharp. The strongest peak of energy loss can lie far higher."], "caution": "Some of these results are doubtful; see the notes after them.", "values": {"unscreened_plasma_energy_of_free_electrons_eV": 2.55, "least_unscreened_plasma_energy_over_polarisations_eV": 0.09, "polarisation_of_plasmon_and_onset": "in the direction in which the crystal conducts best", "lowest_plasmon_eV": 1.75, "interband_onset_eV": 1.94, "width_of_clear_window_above_plasmon_eV": 0.18, "reflectance_percent": {"450 nm": 23, "550 nm": 17, "633 nm": 16, "650 nm": 15}, "permittivity_at_633_nm": {"ε1": 5.2, "ε2": 1.4}, "dip_in_reflectance": {"wavelength_nm": 670, "reflectance_percent": 15}, "interband_ε2": {"0.5 eV": 1.1, "0.75 eV": 0.41, "1 eV": 0.0, "1.25 eV": 0.23, "1.5 eV": 0.71, "2 eV": 1.5, "3 eV": 4.1, "5 eV": 6.0}, "colour_CIELAB": {"L*": 49, "a*": 2, "b*": -9, "C*": 10}, "sunlight_absorbed_by_an_opaque_piece_percent": 71, "daylight_through_a_10_nm_film_percent": 78, "width_of_hyperbolic_range_eV": 1.36, "absorption_of_a_small_sphere_in_water_um2_per_um3": {"400 to 700 nm": 8.2, "700 to 1350 nm": 13}, "mean_interband_ε2_from_800_to_2500_nm": 0.52}, "structure": {"cell": {"a": 8.357, "b": 5.582, "c": 8.218, "beta": 92.24}, "sites": [["Rb", "2e", -0.0058, 0.25, 0.2232], ["Rb", "2e", 0.4699, 0.25, 0.153], ["Tl", "2e", 0.6739, 0.25, 0.5576], ["Te", "2e", 0.2917, 0.25, 0.5844], ["Se", "2e", 0.7685, 0.25, 0.8742]], "relaxed_in": "r²SCAN+rVV10", "starting_structure": "a calculated one from the Alexandria database"}, "ground_state": {"method": "r²SCAN+rVV10", "program": "dft", "energy_above_hull_meV_per_atom": 21, "magnetic_order": "none"}, "notes_on_the_results": {"notes": ["The free electrons' plasma energy is 2.55 eV (4.4 along b, 0.2 at 39° from c and 0.1 at 37° from a). The plasmon is given for light polarised in the direction in which the crystal conducts best. With the transitions between bands, the lowest plasmon lies at 1.75 eV, where that polarisation's ε₁ rises through zero and ε₂, with the free electrons' part, is 0.88.", "Up to 8 eV, the mean ε₂ of the transitions between bands has local peaks of 1.9 at 0.6 eV and 6.5 at 4.6 eV. For light polarised in the direction in which the crystal conducts best, the ε₂ of the transitions between bands first reaches 1 at 1.94 eV. It stays under 1 from the plasmon up to 1.94 eV, which is a clear window of 0.18 eV.", "At 633 nm, by axis, ε is 1.8 + 1.4i along b, 6.4 + 1.5i at 35° from a and 7.4 + 1.5i at 37° from c. Depending on the polarisation, the reflectance runs from 7 to 22%, a contrast of 15 points.", "Between 0.5 and 5 eV, a small sphere of it in water absorbs with its most prominent peak at 1.44 eV, where its cross-section for each volume is 48 μm² per μm³ and ε is −3.4 + 1.1i for the polarisation that absorbs most. The sphere's plasmon needs ε₁ near −3.5 and a small ε₂.", "From 0.3 eV, the lowest energy that is looked at, to 1.66 eV the crystal is hyperbolic: ε₁ is negative for one polarisation and positive for another, and in both larger in size than ε₂. The loss matters least at 1.04 eV, where ε is −12 + 1.7i along b and 6.3 + 0.00i perpendicular to the ab plane. Its upper end is set by the negative ε₁, and just beyond it ε is −0.83 + 0.88i along b.", "Its free electrons move almost only along one direction. Such a metal often opens a gap by a Peierls distortion, which needs a larger cell or less symmetry than the relaxation allows."]}, "run_times": {"this_property": ["r²SCAN+rVV10 single point with independent-particle optics (10 atoms, 168 k-points, 84-point k-mesh for the optics, 165 bands, k·p interpolation between the k-points): 65 s on 16 vCPUs (Intel Xeon)."]}}